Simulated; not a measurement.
{"subject": "3C-SiC with Te on 6.25% of the Si sites (3.0×10²¹ cm⁻³)", "series": ["Dopants on 6.25% of the Si sites of 3C-SiC (3.0×10²¹ cm⁻³)", "Te on Si in 3C-SiC"], "host": {"name": "3C-SiC", "space_group": "F-43m", "conventional_vectors_ang": {"a": [4.357, 0.0, 0.0], "b": [0.0, 0.0, 4.357], "c": [0.0, -4.357, 0.0]}, "about": "Its lattice was relaxed beforehand in our DFT code, with r²SCAN.", "conduction_edge_at": "X", "valence_edge_at": "Γ"}, "cell": {"about": "One neutral dopant in a periodic cell with the undoped lattice, so the dopants form an ordered array, all of them substitutional, with no pairs, clusters or compensating defects. It doesn't show whether so much can be dissolved, or how much of it would be active in a real sample. In particular, one neutral dopant can't form a negative DX centre by taking another's electron.", "formula": "Si15C16Te", "nearest_dopants_apart_ang": 7.5, "vectors_ang": [[-4.357, 4.357, 4.357], [4.357, -4.357, 4.357], [4.357, 4.357, -4.357]]}, "structure": {"method": "r²SCAN in VASP 6.6.1 (our patched build), on a k-mesh of 4×4×4, shifted off Γ, with our own optimiser. PBEsol first relaxed 6 starts with no symmetry in a cell of 64 atoms: the dopant on its site, with its neighbours moved out or in, with a bond broken in either of two ways, and shaken. r²SCAN then relaxed the lowest few there, each with the symmetry that it nearly had, and the best once more with no symmetry and a bond stretched. The lowest, and up to three others that might be lower at this concentration, were then relaxed in this cell. A form with less symmetry is taken only if it's lower by about 0.03 eV. In r²SCAN, a dopant whose valence differs from the replaced atom's began with a moment, and unless one is given lost it, or was lower without it. A hybrid's own relaxation, which wasn't run, might trap a carrier that this leaves free.", "known_error": "The search can miss a lower form for a dopant with two or more spare electrons. ", "site": "Si site, beside 4 C", "point_group": "-43m", "keeps_the_site's_symmetry": true, "dopant's_move_ang": 0.0, "bonds_ang": ["C 2.057", "C 2.057", "C 2.057", "C 2.057"], "the_replaced_atom's_bonds_ang": ["C 1.887", "C 1.887", "C 1.887", "C 1.887"], "atoms_near_the_dopant_ang": ["Te 0.000 0.000 0.000", "C 1.188 -1.188 -1.188", "C -1.188 -1.188 1.188", "C -1.188 1.188 -1.188", "C 1.188 1.188 1.188", "Si 0.017 -2.217 2.217", "Si 0.017 2.217 -2.217", "Si -2.217 0.017 2.217", "Si 2.217 2.217 -0.017", "Si 2.217 -0.017 2.217", "Si -2.217 2.217 0.017", "Si -0.017 2.217 2.217", "Si -0.017 -2.217 -2.217", "Si 2.217 0.017 -2.217", "Si 2.217 -2.217 0.017", "Si -2.217 -0.017 -2.217", "Si -2.217 -2.217 -0.017", "C 1.077 -3.265 1.077", "C -3.265 -1.077 -1.077", "C 1.077 1.077 -3.265", "C 3.265 1.077 -1.077", "C 3.265 -1.077 1.077", "C 1.077 3.265 -1.077", "C 1.077 -1.077 3.265", "C -3.265 1.077 1.077", "C -1.077 3.265 1.077", "C -1.077 1.077 3.265", "C -1.077 -1.077 -3.265", "C -1.077 -3.265 -1.077"]}, "lattice_strain": {"method": "r²SCAN in VASP 6.6.1 (our patched build): the doped cell's stress, less the undoped cell's and corrected for the plane waves' cutoff and the forces left on its atoms, over the host's stiffness. This is the strain that would free the cell, to first order, averaged over the dopant's orientations. It includes the free carriers' own effect. The bands below are at the undoped lattice, and the gap's further change is the undoped host's under this strain, in r²SCAN.", "known_error": "Against measured lattices, for 17 dopants in Si, Ge, diamond, GaAs, GaSb and two oxides, the median error in the strain over the dopants' density was 0.25 Å³, or 9%, with every sign right, which passed our check. In those oxides, Nb's in SrTiO₃ was 1% too large, and Sn's in In₂O₃ 37% too small. It has no layered host.", "mean_linear_strain_percent": 0.868, "linear_strain_over_the_dopants'_density_ang3": 2.87, "gap's_further_change_eV": 0.017}, "bands": {"method": "Each method is a self-consistent run in VASP 6.6.1 (our patched build) on the structure above, with a Gaussian smearing of 0.08 eV and no spin–orbit coupling. Our own script unfolds its orbitals by projecting them on the host's Bloch states. A doped cell's band edge is where most of the weight of the host's edge state has gone, so the dopant's own states may lie in the gap beyond it. Where the dopant splits degenerate states, an edge or valley is the mean of those that fold onto one k-point of the cell. Changes are from the same cell with no dopant, and an edge's own shift is against the mean potential at the cores of the host's atoms beyond the dopant's neighbours. A share on an atom is that of the weight within all the atoms' spheres. Carriers count as free where over half of their orbital (or 35%, if that gives a whole number of them) lies on the host's few states nearest the edge, or nearly all on its nearest dozen, and the edge itself holds some. Two filled orbitals that share one such state evenly count as one. The plane waves reach 430 eV, with the PAW files C_GW, Si_GW and Te_GW. The undoped host's Fermi surface for that many carriers comes from fine k-meshes of its primitive cell, in the same method, at 0 K, and gives the rigid bands' values. The unfolded band's shift and slope at 2 pairs of k-points then give the values with the dopant, and those with the same carriers in a uniform background in its place. Those points lie away from the array's Bragg planes, on HSE06's surface for the nearest of 0.5, 1, 2 or 3 carriers in the cell. An ordered array also slows an orbital just by mixing in the host's states that it folds nearby, as a random alloy wouldn't. So the slope is divided by that which the same mixture of up to 14 of the nearest would have in the rigid bands. The Fermi level and the edges keep the array's repulsion between those states, except among nearly level ones, whose mean is taken. The optical mass is ne²/ε₀ωp², with ωp unscreened, so a measured plasma edge lies lower by about √ε∞. It has no enhancement by phonons. None of these functionals has the carriers' dynamical screening, which narrows a real doped crystal's gap, and only the hybrid has part of their exchange. Levels are from the doped cell's valence edge, and their ranges are over the k-points that were run. The dopant's own are the states with over a quarter of their weight on it, within the energies that were looked at.", "known_error": "The masses missed our check against measured plasma energies: for 10 pairs of host and dopant, HSE06's median error was 32%, and the meta-GGAs' 19 to 34%. In HSE06, Mo in In₂O₃ got no mass, and counts as a miss. P in Ge was within 1%, Sn in In₂O₃ about 10% too light, C in GaAs 45% too heavy, and Nb in SrTiO₃ 65% too light. Two labs' masses for Al in ZnO themselves differ by a factor of 1.8. The rise of the absorption edge, or of the Fermi level over the valence edge, missed our check: for 10 donors in oxides and GaN, HSE06's was always above the measured one, by a median of 0.24 eV, or 82%, and the meta-GGAs' by 0.23 to 0.29 eV. It had the right order in 39 of the 41 pairs of one lab's samples that differ by over 0.05 eV. The gap's narrowing by carriers missed our check: for Si in β-Ga₂O₃ and Zn in GaAs, HSE06 gave only about 12% of that inferred from measurements, and the meta-GGAs about 5%. In our tests on F in ZnO and Al in Si, a cutoff of 620 eV with finer grids moved the meta-GGAs' change of gap, Fermi level and mass by at most 1%. For Al in 54 atoms of Si, a finer k-mesh moved HSE06's by 3%, 1% and under 1%. The array's shape matters. For 147 dopants in two shapes of cell, scaled to one concentration, r²SCAN's change of gap differed by a median of 0.012 eV (28% of it), and for one in ten by over 0.04 eV, or more than its own size. Between two shapes of cell, for 120 donors and acceptors in r²SCAN, the dopant's effect on the Fermi level differed by a median of 0.006 eV (2% of its depth), and for one in ten by over 0.04 eV (9%). Its effect on the mass differed by under 4% of the mass for nine in ten.", "HSE06, a screened hybrid": {"k_mesh": "3×3×3, through Γ", "spin": "It was run without spin.", "outcome": "Each dopant gives 2 free electrons to the host's conduction band, or 6.0×10²¹ cm⁻³.", "undoped_gap_eV": 2.223, "gap_change_eV": -0.282, "conduction_edge": {"shift_eV": -0.491, "weight_kept_percent": 97, "on_the_dopant_percent": 18.0}, "valence_edge": {"shift_eV": -0.209, "weight_kept_percent": 97, "on_the_dopant_percent": 1.9}, "free_electrons": {"with_the_dopant": {"fermi_level_above_the_conduction_edge_eV": 1.423, "fermi_level_above_the_valence_edge_eV": 3.365, "optical_mass_in_electron_masses": 0.457, "unscreened_plasma_energy_eV": 4.27}, "undoped_in_a_uniform_background": {"gap_change_eV": -0.203, "fermi_level_above_the_conduction_edge_eV": 1.521, "optical_mass_in_electron_masses": 0.433, "unscreened_plasma_energy_eV": 4.39}, "undoped_with_rigid_bands": {"fermi_level_above_the_conduction_edge_eV": 1.439, "optical_mass_in_electron_masses": 0.452, "unscreened_plasma_energy_eV": 4.3, "states_at_the_fermi_level_per_eV_cm3": 7.9e+21}}, "band_at_the_fermi_surface": {"slope_over_the_undoped_band's": 0.99, "at_each_pair_of_k_points": [0.99, 0.99], "with_only_the_seven_nearest_put_down_to_the_array": 0.97, "with_the_array's_own_slowing": 0.96, "weight_kept_percent": 94, "on_the_dopant_percent": 21.0, "mostly_in_its_shell": "p", "on_the_replaced_atom_when_undoped_percent": 4.9}, "notes": ["The dopant's effect on the Fermi level's depth is uncertain. Against the uniform background it's -0.10 eV by the sampled k-points, but -0.05 eV by the two cells' own k-meshes, of a depth of 1.42 eV."]}, "r²SCAN, a meta-GGA": {"k_mesh": "6×6×6, shifted off Γ", "spin": "It was run without spin.", "outcome": "Each dopant gives 2 free electrons to the host's conduction band, or 6.0×10²¹ cm⁻³.", "undoped_gap_eV": 1.72, "gap_change_eV": -0.139, "conduction_edge": {"shift_eV": -0.349, "weight_kept_percent": 97, "on_the_dopant_percent": 18.0}, "valence_edge": {"shift_eV": -0.21, "weight_kept_percent": 97, "on_the_dopant_percent": 1.7}, "free_electrons": {"with_the_dopant": {"fermi_level_above_the_conduction_edge_eV": 1.313, "fermi_level_above_the_valence_edge_eV": 2.894, "optical_mass_in_electron_masses": 0.489, "unscreened_plasma_energy_eV": 4.13}, "undoped_in_a_uniform_background": {"gap_change_eV": -0.056, "fermi_level_above_the_conduction_edge_eV": 1.413, "optical_mass_in_electron_masses": 0.46, "unscreened_plasma_energy_eV": 4.26}, "undoped_with_rigid_bands": {"fermi_level_above_the_conduction_edge_eV": 1.404, "optical_mass_in_electron_masses": 0.464, "unscreened_plasma_energy_eV": 4.24, "states_at_the_fermi_level_per_eV_cm3": 8.1e+21}, "rigid_bands'_change_with_spin_orbit_coupling": {"fermi_level's_depth_eV": 0.0, "optical_mass_percent": 0}}, "band_at_the_fermi_surface": {"slope_over_the_undoped_band's": 0.95, "at_each_pair_of_k_points": [0.94, 0.95], "with_only_the_seven_nearest_put_down_to_the_array": 0.93, "with_the_array's_own_slowing": 0.92, "weight_kept_percent": 93, "on_the_dopant_percent": 22.0, "mostly_in_its_shell": "p", "on_the_replaced_atom_when_undoped_percent": 4.9}, "notes": ["The dopant's effect on the Fermi level's depth is uncertain, as another method's note shows."]}, "TASK, a meta-GGA made for band gaps": {"k_mesh": "6×6×6, shifted off Γ", "spin": "It was run without spin.", "outcome": "Each dopant gives 2 free electrons to the host's conduction band, or 6.0×10²¹ cm⁻³.", "undoped_gap_eV": 1.99, "gap_change_eV": -0.242, "conduction_edge": {"shift_eV": -0.457, "weight_kept_percent": 97, "on_the_dopant_percent": 18.0}, "valence_edge": {"shift_eV": -0.215, "weight_kept_percent": 97, "on_the_dopant_percent": 1.7}, "free_electrons": {"with_the_dopant": {"fermi_level_above_the_conduction_edge_eV": 1.427, "fermi_level_above_the_valence_edge_eV": 3.174, "optical_mass_in_electron_masses": 0.453, "unscreened_plasma_energy_eV": 4.29}, "undoped_in_a_uniform_background": {"gap_change_eV": -0.166, "fermi_level_above_the_conduction_edge_eV": 1.538, "optical_mass_in_electron_masses": 0.425, "unscreened_plasma_energy_eV": 4.43}, "undoped_with_rigid_bands": {"fermi_level_above_the_conduction_edge_eV": 1.512, "optical_mass_in_electron_masses": 0.433, "unscreened_plasma_energy_eV": 4.39, "states_at_the_fermi_level_per_eV_cm3": 7.5e+21}}, "band_at_the_fermi_surface": {"slope_over_the_undoped_band's": 0.96, "at_each_pair_of_k_points": [0.95, 0.96], "with_only_the_seven_nearest_put_down_to_the_array": 0.94, "with_the_array's_own_slowing": 0.93, "weight_kept_percent": 93, "on_the_dopant_percent": 22.0, "mostly_in_its_shell": "p", "on_the_replaced_atom_when_undoped_percent": 4.8}, "notes": ["The dopant's effect on the Fermi level's depth is uncertain, as another method's note shows."]}, "LAK, a meta-GGA made for gaps and bonding": {"k_mesh": "6×6×6, shifted off Γ", "spin": "It was run without spin.", "outcome": "Each dopant gives 2 free electrons to the host's conduction band, or 6.0×10²¹ cm⁻³.", "undoped_gap_eV": 2.134, "gap_change_eV": -0.284, "conduction_edge": {"shift_eV": -0.486, "weight_kept_percent": 97, "on_the_dopant_percent": 18.0}, "valence_edge": {"shift_eV": -0.202, "weight_kept_percent": 97, "on_the_dopant_percent": 1.8}, "free_electrons": {"with_the_dopant": {"fermi_level_above_the_conduction_edge_eV": 1.312, "fermi_level_above_the_valence_edge_eV": 3.161, "optical_mass_in_electron_masses": 0.486, "unscreened_plasma_energy_eV": 4.14}, "undoped_in_a_uniform_background": {"gap_change_eV": -0.204, "fermi_level_above_the_conduction_edge_eV": 1.415, "optical_mass_in_electron_masses": 0.457, "unscreened_plasma_energy_eV": 4.27}, "undoped_with_rigid_bands": {"fermi_level_above_the_conduction_edge_eV": 1.38, "optical_mass_in_electron_masses": 0.469, "unscreened_plasma_energy_eV": 4.22, "states_at_the_fermi_level_per_eV_cm3": 8.2e+21}}, "band_at_the_fermi_surface": {"slope_over_the_undoped_band's": 0.96, "at_each_pair_of_k_points": [0.96, 0.97], "with_only_the_seven_nearest_put_down_to_the_array": 0.94, "with_the_array's_own_slowing": 0.93, "weight_kept_percent": 93, "on_the_dopant_percent": 23.0, "mostly_in_its_shell": "p", "on_the_replaced_atom_when_undoped_percent": 5.0}, "dopant's_own_levels": [{"shell": "s", "lies": "in the conduction band", "mean_eV": 4.07, "range_eV": [3.68, 4.35], "filled_percent": 0, "on_the_dopant_percent": 30}], "energies_looked_at_eV": [-0.7, 5.3], "notes": ["The dopant's effect on the Fermi level's depth is uncertain, as another method's note shows."]}, "agreement": "The methods agree on the number of free carriers. At the undoped lattice the gap narrows in HSE06, r²SCAN, TASK and LAK. Against the rigid bands', the optical mass changes by no more than 8% in HSE06, r²SCAN, TASK and LAK."}, "run_times": ["PBEsol relaxation of a doped cell in VASP, 6 runs (64 atoms): 121 to 221 s each on 8 vCPUs (AMD EPYC).", "r²SCAN relaxation of a doped cell in VASP, 5 runs (32 to 64 atoms): 495 to 1,919 s each on 16 vCPUs (AMD EPYC, Intel Xeon).", "r²SCAN relaxation of a doped cell in VASP (32 atoms): 258 s on 8 vCPUs (AMD EPYC).", "r²SCAN bands of the doped cell in VASP (32 atoms): 319 s on 8 vCPUs (AMD EPYC).", "r²SCAN stress of the doped cell in VASP (32 atoms): 372 s on 8 vCPUs (AMD EPYC).", "r²SCAN stress of the undoped cell in VASP (32 atoms): 257 s on 8 vCPUs (AMD EPYC).", "r²SCAN bands of the undoped cell in VASP (32 atoms): 273 s on 8 vCPUs (AMD EPYC).", "r²SCAN bands of the undoped cell with carriers in a uniform background in VASP (32 atoms): 277 s on 8 vCPUs (AMD EPYC).", "TASK bands of the doped cell in VASP (32 atoms): 252 s on 8 vCPUs (AMD EPYC).", "TASK bands of the undoped cell in VASP (32 atoms): 206 s on 8 vCPUs (Intel Xeon).", "TASK bands of the undoped cell with carriers in a uniform background in VASP (32 atoms): 190 s on 8 vCPUs (Intel Xeon).", "LAK bands of the doped cell in VASP (32 atoms): 296 s on 8 vCPUs (AMD EPYC).", "LAK bands of the undoped cell in VASP (32 atoms): 257 s on 8 vCPUs (AMD EPYC).", "LAK bands of the undoped cell with carriers in a uniform background in VASP (32 atoms): 193 s on 8 vCPUs (Intel Xeon).", "HSE06 bands of the doped cell in VASP (32 atoms): 543 s on 32 vCPUs (AMD EPYC).", "HSE06 bands of the undoped cell in VASP (32 atoms): 412 s on 32 vCPUs (Intel Xeon).", "HSE06 bands of the undoped cell with carriers in a uniform background in VASP (32 atoms): 398 s on 32 vCPUs (AMD EPYC)."]}